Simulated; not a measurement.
{"material": "amorphous Ta₉₀Zr₁₀ oxide", "family": "amorphous high-κ oxides", "design": {"base": "Ta", "second": "Zr", "second_percent": 10, "third": null, "third_percent": 0, "fourth": null, "fourth_percent": 0, "nitrogen": 0}, "nominal_atomic_percent": {"O": 71.01, "Ta": 26.09, "Zr": 2.9}, "method": "One cell of this glass, which learned potentials quenched from the melt and DFT then relaxed. One cell's values scatter about the glass's. Springs kept the hot anions from pairing. So fast a quench leaves more disorder than a real glass has, and the composition may really crystallise or unmix. VASP then calculated the cells in r²SCAN+rVV10 at one k-point, without spin. A cell counts as relaxed if no force is over 0.15 eV/Å. A learned potential proposes how the ions follow a strain or a field, and directions in which it slides are pinned. That can leave one cell's modulus a fifth too high. The moduli are Voigt's averages, an upper bound. Neighbours are counted within 1.32 times the cation's usual distance to its three nearest anions, and their means are over the cations. The mean bond length averages each kind of bond's median. The formation energy is from the elements' crystals and molecules, whose runs had their own cutoff and k-meshes, with no correction. The electrons' responses are plain r²SCAN's. The spectrum is of independent electrons on a finer mesh, with the empty bands raised by HSE06's shift. Tauc's line is fitted where α is 30,000 to 200,000 per cm, and no gap is given where it ends well below the cells' lowest transitions. The index is at 633 nm, from ε∞ in a finite field, with that spectrum's dispersion.", "check_against_measurements": {"summary": "Against measurements on dense films and bulk glasses of oxides and oxynitrides, this method's mean error, and its root-mean-square error in a change, were: density 1% low and 5% (45 cases); Young's modulus 18% low and 21% (29 cases); index 1% high and 3% (34 cases); dielectric constant κ 3% low and 37% (76 cases); Tauc gap 13% low and 23% (31 cases, and 1 with no value). Over amorphous materials of all sorts, they were 1% high and 2% for 50 bond lengths, and 1% high and 13% for 53 coordination numbers. No formation energy or thermal conductivity was compared.", "properties": {"density": {"bar": "met", "least_change_taken_as_resolved": "12%"}, "Young's modulus": {"bar": "missed, with an error in a change of 21% (23% among films), against a bar of 11% and 64% for predicting no change", "least_change_taken_as_resolved": "26%"}, "refractive index": {"bar": "missed, with an error in a change of 4.1% among films, against a bar of 3.5% and 19% for predicting no change", "least_change_taken_as_resolved": "7%"}, "dielectric constant κ": {"bar": "missed, with an error in a change of 37% (45% among films), against a bar of 15% and 90% for predicting no change", "least_change_taken_as_resolved": "57%"}, "Tauc gap": {"bar": "missed, with an error in a change of 23%, against a bar of 9% and 39% for predicting no change", "least_change_taken_as_resolved": "26%"}, "mean bond length": {"bar": "missed, with an error in a change of 2.7% among films, against a bar of 2% and 22% for predicting no change", "least_change_taken_as_resolved": "4%"}, "mean coordination number": {"bar": "missed, with an error in a change of 13% (15% among films), against a bar of 10% and 69% for predicting no change", "least_change_taken_as_resolved": "17%"}}}, "atoms_in_the_cell": {"O": 71, "Ta": 26, "Zr": 3}, "density_g_per_cm3": 7.271, "youngs_modulus_gpa": 109.492, "mean_coordination": 5.828, "mean_bond_length_angstrom": 1.988, "formation_energy_ev_per_atom": -3.106, "static_dielectric_constant": 20.414, "refractive_index": 2.112, "tauc_gap_ev": 4.665, "bulk_modulus_gpa": 84.665, "shear_modulus_gpa": 42.622, "electronic_dielectric_constant": 4.278, "hse06_gap_between_levels_at_gamma_ev": 4.675, "failures": [], "structure_from_the_learned_potential": {"cubic_cell_side_angstrom": 11.26, "positions_angstrom": {"O": [[7.131, 1.883, 1.76], [10.197, 3.088, 5.572], [3.294, 8.526, 10.661], [3.6, 2.508, 3.144], [2.58, 11.216, 3.949], [6.04, 4.74, 1.144], [4.083, 5.274, 3.164], [10.53, 8.794, 0.275], [8.4, 6.078, 2.149], [2.623, 7.301, 7.906], [0.94, 7.157, 10.008], [3.527, 6.174, 0.392], [5.69, 3.471, 4.913], [9.572, 1.479, 3.362], [3.398, 0.105, 0.285], [1.641, 3.563, 4.417], [8.734, 11.021, 9.128], [6.123, 7.244, 0.431], [0.359, 0.42, 10.597], [1.043, 1.623, 2.051], [7.609, 4.532, 6.911], [6.823, 4.732, 9.858], [10.195, 10.623, 1.897], [5.751, 0.876, 6.616], [10.267, 5.61, 6.495], [9.41, 8.344, 3.109], [4.849, 2.734, 11.116], [7.029, 1.466, 10.32], [8.384, 3.939, 0.347], [10.523, 5.092, 3.785], [2.172, 4.961, 9.534], [9.095, 10.635, 5.298], [4.778, 7.306, 5.516], [11.052, 3.154, 9.689], [6.295, 9.925, 9.56], [0.198, 9.887, 6.606], [0.502, 9.365, 3.974], [1.604, 9.552, 1.511], [7.524, 10.463, 7.115], [1.327, 6.256, 5.377], [4.51, 6.073, 9.045], [7.644, 1.995, 7.918], [10.093, 0.757, 7.153], [7.782, 1.561, 5.314], [2.845, 10.967, 6.74], [2.741, 1.997, 8.532], [2.084, 2.57, 10.803], [7.384, 11.024, 3.332], [8.013, 10.339, 0.625], [0.001, 4.089, 1.275], [0.556, 0.864, 4.97], [0.296, 7.044, 2.061], [5.16, 10.353, 4.837], [9.476, 1.327, 0.459], [2.82, 8.691, 5.219], [9.108, 8.322, 6.767], [5.344, 3.47, 7.608], [8.181, 6.333, 5.053], [10.351, 9.21, 9.008], [1.043, 3.888, 7.12], [3.599, 5.109, 5.986], [6.871, 6.736, 7.744], [8.217, 7.883, 10.564], [6.019, 7.226, 3.009], [4.824, 0.821, 8.969], [5.36, 9.742, 0.981], [3.852, 8.441, 2.577], [9.894, 6.138, 0.088], [9.474, 6.447, 8.758], [3.406, 2.275, 5.75], [6.97, 8.823, 4.601]], "Ta": [[1.389, 3.435, 8.868], [7.043, 10.913, 5.222], [11.147, 8.994, 2.236], [5.958, 5.192, 8.313], [3.632, 1.572, 10.425], [2.9, 6.894, 6.126], [9.604, 10.158, 7.365], [8.69, 6.541, 6.991], [10.442, 5.561, 1.961], [7.928, 7.388, 3.62], [2.821, 6.745, 9.846], [8.586, 0.564, 2.103], [1.941, 1.715, 3.615], [4.948, 8.588, 4.202], [1.549, 10.197, 5.312], [10.357, 7.533, 10.035], [6.9, 0.431, 8.676], [4.911, 6.114, 1.647], [9.954, 1.262, 5.313], [3.87, 1.148, 7.114], [0.17, 4.606, 5.422], [3.908, 3.874, 4.507], [3.409, 9.526, 0.948], [6.846, 2.901, 0.266], [6.782, 9.14, 11.136], [6.847, 2.91, 6.438]], "Zr": [[0.064, 2.222, 0.304], [10.009, 10.68, 10.77], [7.797, 5.937, 0.098]]}}, "structure_relaxed_by_dft": {"cubic_cell_side_angstrom": 11.177, "positions_angstrom": {"O": [[7.09, 1.907, 1.878], [10.09, 3.092, 5.521], [3.332, 8.472, 10.524], [3.598, 2.53, 3.051], [2.607, 11.116, 3.872], [5.929, 4.755, 1.206], [3.94, 5.327, 3.174], [10.498, 8.67, 0.309], [8.313, 6.073, 2.133], [2.64, 7.333, 7.83], [0.922, 7.114, 9.908], [3.399, 6.091, 0.357], [5.655, 3.539, 4.794], [9.611, 1.466, 3.329], [3.412, 0.087, 0.176], [1.604, 3.586, 4.31], [8.745, 10.957, 9.121], [5.996, 7.218, 0.411], [0.434, 0.385, 10.525], [1.073, 1.556, 2.006], [7.562, 4.456, 6.91], [6.764, 4.632, 9.841], [10.176, 10.527, 1.894], [5.64, 0.997, 6.154], [10.209, 5.63, 6.478], [9.371, 8.284, 3.127], [4.81, 2.736, 10.999], [7.014, 1.526, 10.376], [8.334, 3.948, 0.502], [10.343, 5.059, 3.771], [2.081, 4.943, 9.351], [9.062, 10.546, 5.309], [4.796, 7.196, 5.478], [10.907, 3.116, 9.605], [6.193, 9.868, 9.581], [0.223, 9.835, 6.587], [0.548, 9.251, 3.99], [1.646, 9.457, 1.532], [7.403, 10.468, 7.103], [1.319, 6.239, 5.301], [4.445, 5.928, 8.987], [7.429, 1.926, 7.823], [10.037, 0.794, 7.145], [7.807, 1.556, 5.244], [2.922, 10.854, 6.668], [2.726, 1.979, 8.405], [2.065, 2.581, 10.662], [7.394, 10.906, 3.329], [7.97, 10.292, 0.666], [0.058, 4.034, 1.297], [0.62, 0.851, 4.979], [0.33, 6.941, 2.074], [5.095, 10.251, 4.689], [9.438, 1.31, 0.454], [2.876, 8.615, 5.082], [8.989, 8.263, 6.768], [5.254, 3.386, 7.475], [8.073, 6.214, 5.049], [10.276, 9.122, 8.952], [1.001, 3.809, 7.002], [3.555, 5.049, 5.993], [6.749, 6.657, 7.713], [8.155, 7.866, 10.556], [6.014, 7.169, 2.994], [4.866, 0.861, 8.793], [5.338, 9.716, 1.158], [3.841, 8.115, 2.414], [9.805, 6.062, 0.095], [9.295, 6.328, 8.762], [3.28, 2.268, 5.615], [6.917, 8.739, 4.651]], "Ta": [[1.331, 3.376, 8.76], [6.947, 10.811, 5.194], [11.088, 8.876, 2.261], [5.907, 5.062, 8.26], [3.619, 1.577, 10.258], [2.904, 6.855, 6.059], [9.549, 10.107, 7.308], [8.576, 6.47, 6.967], [10.347, 5.491, 1.934], [7.876, 7.327, 3.643], [2.787, 6.693, 9.725], [8.555, 0.575, 2.103], [1.965, 1.711, 3.568], [4.885, 8.47, 4.139], [1.579, 10.16, 5.276], [10.254, 7.458, 9.956], [6.953, 0.44, 8.83], [4.739, 6.174, 1.654], [9.898, 1.265, 5.287], [3.896, 1.18, 6.976], [0.154, 4.611, 5.363], [3.837, 3.887, 4.448], [3.402, 9.457, 0.901], [6.75, 2.978, 0.425], [6.707, 9.085, 11.15], [6.781, 2.875, 6.269]], "Zr": [[0.09, 2.216, 0.285], [10.016, 10.562, 10.753], [7.692, 5.916, 0.11]]}}, "run_times": ["melt and quench on the learned potential PET-MAD-S 1.6 (with VASP's single points, to correct its pressure), 6 runs (100 atoms): 4,658 to 7,935 s each on 4 vCPUs (AMD EPYC, Intel Xeon).", "r²SCAN+rVV10 relaxation in VASP, 6 runs (100 atoms): 550 to 1,180 s each on 16 vCPUs (AMD EPYC, Intel Xeon).", "r²SCAN response to a field in VASP, 4 runs (100 atoms): 1,276 to 3,746 s each on 16 vCPUs (AMD EPYC, Intel Xeon).", "r²SCAN+rVV10 force constants in VASP, 4 runs (100 atoms): 489 to 897 s each on 16 vCPUs (AMD EPYC, Intel Xeon).", "r²SCAN+rVV10 elastic constants in VASP, 6 runs (100 atoms): 877 to 1,582 s each on 16 vCPUs (AMD EPYC, Intel Xeon).", "HSE06 levels in VASP, 4 runs (100 atoms): 223 to 385 s each on 16 vCPUs (AMD EPYC, Intel Xeon).", "r²SCAN optical spectrum in VASP, 4 runs (100 atoms): 467 to 1,040 s each on 16 vCPUs (AMD EPYC, Intel Xeon)."]}